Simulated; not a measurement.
{"material": "amorphous Al₃₈Hf₃₇Zr₂₅ oxynitride with 42% N", "family": "amorphous high-κ oxides", "design": {"base": "Al", "second": "Hf", "second_percent": 37, "third": "Zr", "third_percent": 25, "fourth": null, "fourth_percent": 0, "nitrogen": 42}, "nominal_atomic_percent": {"Al": 15.23, "Hf": 14.82, "N": 25.17, "O": 34.76, "Zr": 10.02}, "method": "One cell of this glass, which learned potentials quenched from the melt and DFT then relaxed. One cell's values scatter about the glass's. Springs kept the hot anions from pairing. So fast a quench leaves more disorder than a real glass has, and the composition may really crystallise or unmix. VASP then calculated the cells in r²SCAN+rVV10 at one k-point, without spin. A cell counts as relaxed if no force is over 0.15 eV/Å. A learned potential proposes how the ions follow a strain or a field, and directions in which it slides are pinned. That can leave one cell's modulus a fifth too high. The moduli are Voigt's averages, an upper bound. Neighbours are counted within 1.32 times the cation's usual distance to its three nearest anions, and their means are over the cations. The mean bond length averages each kind of bond's median. The formation energy is from the elements' crystals and molecules, whose runs had their own cutoff and k-meshes, with no correction. The electrons' responses are plain r²SCAN's. The spectrum is of independent electrons on a finer mesh, with the empty bands raised by HSE06's shift. Tauc's line is fitted where α is 30,000 to 200,000 per cm, and no gap is given where it ends well below the cells' lowest transitions. The index is at 633 nm, from ε∞ in a finite field, with that spectrum's dispersion.", "check_against_measurements": {"summary": "Against measurements on dense films and bulk glasses of oxides and oxynitrides, this method's mean error, and its root-mean-square error in a change, were: density 1% low and 5% (45 cases); Young's modulus 18% low and 21% (29 cases); index 1% high and 3% (34 cases); dielectric constant κ 3% low and 37% (76 cases); Tauc gap 13% low and 23% (31 cases, and 1 with no value). Over amorphous materials of all sorts, they were 1% high and 2% for 50 bond lengths, and 1% high and 13% for 53 coordination numbers. No formation energy or thermal conductivity was compared.", "properties": {"density": {"bar": "met", "least_change_taken_as_resolved": "12%"}, "Young's modulus": {"bar": "missed, with an error in a change of 21% (23% among films), against a bar of 11% and 64% for predicting no change", "least_change_taken_as_resolved": "26%"}, "refractive index": {"bar": "missed, with an error in a change of 4.1% among films, against a bar of 3.5% and 19% for predicting no change", "least_change_taken_as_resolved": "7%"}, "dielectric constant κ": {"bar": "missed, with an error in a change of 37% (45% among films), against a bar of 15% and 90% for predicting no change", "least_change_taken_as_resolved": "57%"}, "Tauc gap": {"bar": "missed, with an error in a change of 23%, against a bar of 9% and 39% for predicting no change", "least_change_taken_as_resolved": "26%"}, "mean bond length": {"bar": "missed, with an error in a change of 2.7% among films, against a bar of 2% and 22% for predicting no change", "least_change_taken_as_resolved": "4%"}, "mean coordination number": {"bar": "missed, with an error in a change of 13% (15% among films), against a bar of 10% and 69% for predicting no change", "least_change_taken_as_resolved": "17%"}}}, "atoms_in_the_cell": {"Al": 15, "Hf": 15, "N": 25, "O": 35, "Zr": 10}, "density_g_per_cm3": 6.552, "youngs_modulus_gpa": 160.824, "mean_coordination": 5.25, "mean_bond_length_angstrom": 2.049, "formation_energy_ev_per_atom": -2.658, "static_dielectric_constant": 17.091, "refractive_index": 2.277, "tauc_gap_ev": 3.169, "bulk_modulus_gpa": 136.523, "shear_modulus_gpa": 61.682, "electronic_dielectric_constant": 4.905, "hse06_gap_between_levels_at_gamma_ev": 3.315, "failures": [], "structure_from_the_learned_potential": {"cubic_cell_side_angstrom": 10.778, "positions_angstrom": {"Al": [[6.471, 1.584, 10.037], [2.927, 5.751, 9.755], [3.133, 4.412, 1.594], [3.016, 0.45, 1.098], [1.145, 1.338, 9.587], [0.638, 5.368, 1.642], [2.138, 4.01, 4.316], [5.108, 2.261, 7.874], [10.14, 8.339, 2.534], [5.641, 5.674, 0.555], [9.091, 2.61, 3.528], [1.935, 8.102, 7.552], [0.84, 2.412, 1.665], [6.272, 9.615, 3.944], [9.246, 0.76, 8.653]], "Hf": [[9.455, 8.931, 5.852], [8.551, 3.478, 0.687], [2.577, 7.769, 1.556], [3.711, 10.325, 8.656], [10.757, 8.931, 10.06], [3.629, 1.232, 5.183], [5.63, 4.215, 5.667], [0.849, 6.856, 4.936], [6.672, 7.069, 5.734], [8.61, 6.703, 0.31], [0.455, 0.039, 3.709], [3.504, 8.819, 4.923], [7.938, 1.022, 5.536], [3.053, 5.319, 6.768], [4.715, 6.235, 3.439]], "N": [[5.226, 9.11, 9.274], [7.094, 1.913, 0.921], [2.641, 7.493, 3.513], [5.373, 8.028, 4.415], [9.535, 7.377, 9.356], [6.748, 7.362, 10.42], [4.683, 7.083, 1.47], [6.623, 9.841, 2.115], [5.069, 6.129, 6.704], [8.868, 6.98, 5.357], [4.918, 4.415, 1.831], [9.914, 4.488, 7.722], [1.184, 4.861, 5.667], [0.004, 8.845, 4.269], [10.096, 4.972, 0.409], [10.005, 1.295, 4.713], [0.548, 8.174, 1.087], [0.182, 7.661, 6.883], [7.646, 9.812, 5.214], [1.627, 3.858, 2.495], [3.737, 4.888, 4.675], [2.25, 5.77, 0.677], [9.059, 1.8, 7.127], [6.555, 5.516, 4.221], [7.29, 7.582, 7.647]], "O": [[1.529, 0.827, 2.038], [1.716, 9.108, 9.03], [8.692, 7.233, 2.29], [9.878, 2.202, 1.93], [2.317, 10.512, 4.542], [3.536, 9.548, 1.138], [2.56, 7.231, 6.013], [4.197, 1.563, 1.705], [7.498, 1.743, 3.705], [1.124, 2.668, 10.74], [4.208, 3.612, 7.142], [9.49, 3.882, 4.745], [7.324, 5.024, 0.31], [7.684, 0.359, 9.554], [0.86, 2.259, 8.116], [10.541, 0.275, 9.824], [6.475, 2.318, 6.544], [9.755, 10.159, 2.376], [3.1, 6.962, 8.467], [3.996, 1.0, 7.109], [4.838, 10.532, 4.517], [3.179, 9.338, 6.942], [2.011, 4.73, 8.672], [8.754, 9.2, 0.152], [4.93, 2.551, 4.379], [1.91, 2.364, 5.026], [6.412, 3.036, 9.027], [7.396, 4.929, 6.719], [2.591, 0.54, 10.132], [8.164, 3.947, 2.613], [4.964, 1.119, 9.304], [9.211, 9.879, 7.829], [9.185, 2.709, 9.655], [0.012, 6.124, 3.144], [4.685, 5.49, 9.837]], "Zr": [[5.381, 7.065, 8.579], [0.205, 4.07, 9.385], [7.686, 8.958, 9.077], [8.179, 0.032, 1.321], [5.51, 8.762, 0.71], [5.721, 2.545, 2.443], [9.299, 6.443, 7.482], [8.043, 3.407, 7.845], [0.048, 2.934, 6.199], [8.636, 5.607, 3.796]]}}, "structure_relaxed_by_dft": {"cubic_cell_side_angstrom": 10.752, "positions_angstrom": {"Al": [[6.435, 1.594, 10.026], [2.935, 5.719, 9.733], [3.154, 4.29, 1.544], [3.018, 0.495, 1.096], [1.154, 1.335, 9.561], [0.667, 5.333, 1.652], [2.136, 3.99, 4.309], [5.077, 2.261, 7.863], [10.112, 8.342, 2.503], [5.658, 5.704, 0.532], [9.033, 2.578, 3.55], [1.955, 8.09, 7.523], [0.824, 2.401, 1.674], [6.251, 9.606, 3.919], [9.223, 0.774, 8.664]], "Hf": [[9.459, 8.904, 5.853], [8.53, 3.476, 0.707], [2.564, 7.762, 1.522], [3.71, 10.298, 8.624], [10.728, 8.901, 9.981], [3.619, 1.236, 5.159], [5.638, 4.216, 5.674], [0.851, 6.828, 4.897], [6.655, 7.115, 5.679], [8.622, 6.694, 0.304], [0.451, 0.048, 3.701], [3.477, 8.799, 4.884], [7.881, 0.982, 5.562], [3.039, 5.314, 6.749], [4.693, 6.188, 3.411]], "N": [[5.252, 9.102, 9.242], [7.07, 1.909, 0.929], [2.599, 7.454, 3.48], [5.335, 8.025, 4.357], [9.528, 7.313, 9.315], [6.731, 7.345, 10.414], [4.648, 7.089, 1.445], [6.642, 9.843, 2.102], [5.065, 6.14, 6.676], [8.861, 6.954, 5.339], [4.935, 4.462, 1.85], [9.889, 4.455, 7.715], [1.175, 4.843, 5.663], [10.747, 8.818, 4.243], [10.071, 4.939, 0.446], [9.951, 1.261, 4.733], [0.529, 8.129, 1.045], [0.192, 7.651, 6.868], [7.593, 9.734, 5.247], [1.64, 3.828, 2.498], [3.726, 4.878, 4.681], [2.265, 5.713, 0.681], [9.019, 1.774, 7.12], [6.537, 5.53, 4.225], [7.265, 7.56, 7.624]], "O": [[1.522, 0.818, 2.035], [1.743, 9.114, 8.993], [8.679, 7.23, 2.286], [9.838, 2.197, 1.958], [2.301, 10.485, 4.538], [3.534, 9.564, 1.173], [2.545, 7.222, 5.985], [4.13, 1.712, 1.66], [7.452, 1.708, 3.732], [1.124, 2.661, 10.724], [4.203, 3.622, 7.128], [9.47, 3.861, 4.723], [7.324, 5.016, 0.3], [7.654, 0.367, 9.554], [0.855, 2.243, 8.091], [10.523, 0.276, 9.811], [6.443, 2.304, 6.542], [9.753, 10.151, 2.345], [3.092, 6.946, 8.455], [3.972, 1.002, 7.085], [4.818, 10.529, 4.464], [3.221, 9.301, 6.909], [2.009, 4.713, 8.645], [8.753, 9.168, 0.112], [4.915, 2.564, 4.374], [1.888, 2.348, 5.017], [6.373, 3.043, 9.018], [7.389, 4.904, 6.716], [2.599, 0.546, 10.109], [8.06, 3.9, 2.635], [4.953, 1.104, 9.276], [9.196, 9.852, 7.842], [9.164, 2.677, 9.65], [0.006, 6.07, 3.137], [4.684, 5.448, 9.807]], "Zr": [[5.368, 7.018, 8.548], [0.216, 4.08, 9.384], [7.625, 8.948, 9.047], [8.187, 0.048, 1.281], [5.501, 8.754, 0.726], [5.743, 2.592, 2.458], [9.254, 6.4, 7.445], [8.022, 3.378, 7.858], [0.046, 2.919, 6.188], [8.626, 5.584, 3.777]]}}, "run_times": ["melt and quench on the learned potential PET-MAD-S 1.6 (with VASP's single points, to correct its pressure), 6 runs (100 to 102 atoms): 5,613 to 7,305 s each on 4 vCPUs (AMD EPYC).", "r²SCAN+rVV10 relaxation in VASP, 6 runs (100 to 102 atoms): 314 to 542 s each on 16 vCPUs (AMD EPYC, Intel Xeon).", "r²SCAN response to a field in VASP, 4 runs (100 to 102 atoms): 1,353 to 2,212 s each on 16 vCPUs (AMD EPYC).", "r²SCAN+rVV10 force constants in VASP, 4 runs (100 to 102 atoms): 500 to 868 s each on 16 vCPUs (AMD EPYC, Intel Xeon).", "r²SCAN+rVV10 elastic constants in VASP, 6 runs (100 to 102 atoms): 682 to 1,962 s each on 16 vCPUs (AMD EPYC, Intel Xeon).", "HSE06 levels in VASP, 4 runs (100 to 102 atoms): 152 to 227 s each on 16 vCPUs (AMD EPYC).", "r²SCAN optical spectrum in VASP, 4 runs (100 to 102 atoms): 497 to 1,060 s each on 16 vCPUs (AMD EPYC, Intel Xeon)."]}